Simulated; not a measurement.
{"formula": "KNbH2Cl8", "space_group": "P-1", "property": "phonon spectrum", "method": {"name": "harmonic phonons by finite displacements in r²SCAN+rVV10", "program": "Our DFT code for the forces and phonopy 4.13 for the interpolation, with our own scripts for the force constants and sums", "known_error": "In our tests of r²SCAN, 11 of 136 crystals with a measured structure had an imaginary mode, and in 7 crystals whose lowest mode was at 20i to 73i cm⁻¹, VASP's lay within 9 cm⁻¹ of it."}, "notes": ["The LO–TO splitting is from Born charges and ε∞ found by perturbation theory in our DFT code with r²SCAN.", "The optical frequencies at Γ are without the shift of the longitudinal modes.", "The zone's boundary is listed only where a wave doubles the cell.", "Wavevectors q are in the reciprocal axes of the conventional cell.", "The remaining notes are on the crystal's structure and ground state.", "The gap of a halide in r²SCAN+rVV10 is typically 25 to 35% too narrow, by our tests."], "caution": "Some of these results are doubtful; see the notes after them.", "values": {"has_imaginary_modes": null, "highest_frequency_cm-1": 2662, "optical_frequencies_at_gamma_cm-1": [45, 52, 58, 67, 72, 79, 80, 87, 93, 99, 105, 107, 120, 129, 134, 162, 166, 173, 178, 183, 187, 282, 293, 302, 316, 320, 344, 363, 365, 420, 431, 2633, 2635], "highest_longitudinal_frequency_at_gamma_cm-1": 2662, "frequencies_at_zone_boundary_cm-1": {"q = (0, 1/2, 1/2)": [19, 30, 40, 44, 52, 58, 65, 69, 76, 88, 91, 93, 98, 113, 114, 124, 125, 138, 165, 169, 170, 175, 183, 188, 281, 295, 317, 319, 321, 346, 365, 370, 430, 447, 2634, 2642], "q = (0, 1/2, 0)": [20, 31, 39, 45, 55, 61, 62, 68, 73, 85, 87, 95, 104, 107, 116, 122, 130, 131, 165, 170, 174, 175, 183, 188, 281, 296, 302, 317, 336, 342, 365, 391, 423, 432, 2636, 2640], "q = (0, 0, 1/2)": [21, 31, 39, 53, 54, 57, 62, 71, 76, 80, 93, 93, 95, 105, 111, 117, 120, 138, 164, 166, 177, 178, 183, 187, 280, 291, 303, 325, 331, 339, 365, 376, 430, 446, 2635, 2640], "q = (1/2, 1/2, 0)": [25, 31, 39, 43, 46, 52, 66, 70, 75, 82, 91, 95, 100, 103, 120, 122, 128, 129, 165, 174, 174, 175, 179, 189, 282, 298, 302, 310, 338, 364, 366, 378, 404, 448, 2634, 2651], "q = (1/2, 1/2, 1/2)": [29, 40, 45, 48, 56, 59, 62, 65, 76, 79, 91, 96, 99, 101, 114, 118, 127, 137, 166, 171, 173, 174, 178, 188, 279, 283, 301, 327, 344, 352, 363, 364, 426, 455, 2638, 2641], "q = (1/2, 0, 0)": [32, 35, 38, 47, 57, 60, 65, 68, 76, 86, 88, 101, 102, 108, 108, 116, 124, 134, 160, 166, 177, 179, 180, 190, 282, 282, 300, 312, 335, 359, 365, 384, 407, 446, 2637, 2645], "q = (1/2, 0, 1/2)": [34, 38, 40, 44, 53, 62, 68, 69, 78, 86, 93, 98, 100, 102, 114, 118, 123, 135, 162, 165, 173, 178, 181, 190, 281, 283, 314, 315, 335, 342, 365, 382, 421, 454, 2634, 2645]}, "dispersion_cm-1": {"(ζ, 0, 0)": {"ζ = 0": [0, 0, 0, 45, 52, 58, 68, 72, 79, 82, 88, 97, 100, 105, 107, 124, 129, 137, 162, 168, 178, 180, 183, 187, 282, 293, 312, 317, 320, 344, 365, 391, 420, 431, 2635, 2645], "ζ = 1/4*": [20, 24, 31, 43, 52, 61, 66, 70, 74, 87, 90, 98, 102, 105, 111, 117, 127, 136, 161, 167, 178, 179, 182, 189, 281, 289, 300, 313, 339, 344, 365, 389, 412, 440, 2636, 2645], "ζ = 1/2": [32, 35, 38, 47, 57, 60, 65, 68, 76, 86, 88, 101, 102, 108, 108, 116, 124, 134, 160, 166, 177, 179, 180, 190, 282, 282, 300, 312, 335, 359, 365, 384, 407, 446, 2637, 2645]}, "(0, ζ, 0)": {"ζ = 0": [0, 0, 0, 45, 53, 58, 71, 72, 79, 81, 88, 94, 103, 107, 110, 121, 129, 135, 164, 173, 176, 178, 183, 187, 282, 293, 303, 320, 328, 358, 365, 391, 420, 431, 2635, 2642], "ζ = 1/4*": [17, 24, 34, 39, 49, 57, 66, 69, 79, 83, 90, 95, 104, 106, 116, 120, 129, 133, 165, 171, 175, 177, 183, 188, 281, 293, 308, 314, 329, 354, 365, 390, 421, 431, 2635, 2641], "ζ = 1/2": [20, 31, 39, 45, 55, 61, 62, 68, 73, 85, 87, 95, 104, 107, 116, 122, 130, 131, 165, 170, 174, 175, 183, 188, 281, 296, 302, 317, 336, 342, 365, 391, 423, 432, 2636, 2640]}, "(0, 0, ζ)": {"ζ = 0": [0, 0, 0, 45, 52, 58, 67, 72, 79, 81, 87, 93, 100, 107, 107, 121, 129, 138, 164, 167, 177, 178, 183, 187, 282, 293, 303, 320, 328, 358, 365, 374, 420, 442, 2635, 2640], "ζ = 1/4*": [16, 21, 31, 45, 48, 63, 66, 71, 75, 80, 90, 93, 98, 105, 110, 120, 125, 137, 164, 166, 177, 178, 183, 187, 281, 292, 303, 322, 328, 351, 365, 375, 425, 444, 2635, 2640], "ζ = 1/2": [21, 31, 39, 53, 54, 57, 62, 71, 76, 80, 93, 93, 95, 105, 111, 117, 120, 138, 164, 166, 177, 178, 183, 187, 280, 291, 303, 325, 331, 339, 365, 376, 430, 446, 2635, 2640]}}, "density_of_states": {"bin_width_cm-1": 200, "percent_of_modes": [67, 22, 6, 0, 0, 0, 0, 0, 0, 0, 0, 0, 0, 6], "percent_imaginary": 0.1}, "mean_frequency_cm-1": null, "zero_point_energy_meV_per_atom": null, "vibrational_entropy_J_per_K_mol_atoms": null, "isochoric_heat_capacity_J_per_K_mol_atoms": null}, "structure": {"cell": {"a": 6.384, "b": 6.96, "c": 6.593, "alpha": 91.58, "beta": 94.8, "gamma": 99.74}, "sites": [["K", "1a", 0, 0, 0], ["Nb", "1e", 0.5, 0.5, 0], ["H", "2i", 0.3633, 0.8156, 0.6257], ["Cl", "2i", 0.1912, 0.8892, 0.5829], ["Cl", "2i", 0.1689, 0.4145, 0.8066], ["Cl", "2i", 0.3958, 0.7866, 0.1242], ["Cl", "2i", 0.3566, 0.3266, 0.2798]], "relaxed_in": "r²SCAN+rVV10", "starting_structure": "a calculated one from the Alexandria database"}, "ground_state": {"method": "r²SCAN+rVV10", "program": "our DFT code", "energy_above_hull_meV_per_atom": 8, "magnetic_order": "none"}, "notes_on_the_results": {"notes": ["The force constants are from frozen waves at 8 distinct wavevectors, on a superlattice that is at least 12 Å across. One more wave was calculated, where the interpolation was imaginary. One further wave was calculated apart, and the interpolation doesn't use it.", "It isn't settled whether any mode is imaginary. The lowest calculated mode is 6i cm⁻¹ at q = (1/6, −1/3, 1/6). That mode's stiffness is within the calculation's noise of zero. It has 72% of its kinetic energy on Cl, 14% on K and 13% on Nb. K moves furthest.", "The sums over the modes don't count as values, since they need every mode to be real, which is in doubt. With every imaginary mode taken as a real one of the same size, the sums over the zone give a mean frequency of 312 cm⁻¹, a zero-point energy of 58.1 meV per atom, and at 298 K an entropy of 35.1 and a heat capacity of 21.7 J/(K·mol of atoms). The lowest gap in the spectrum runs from 142 to 160 cm⁻¹.", "The dispersion's lines are in the reciprocal axes of the conventional cell, and run from Γ up to the wave that doubles the primitive cell. A point with * is interpolated, which is least sure for the lowest branches, and can make a real mode imaginary. At ζ = 0 the longitudinal modes have their shift for that direction. Here the interpolation may well make the lowest modes too soft.", "The remaining notes are on the crystal's structure and ground state.", "The crystal's relaxation moved far from the starting structure."]}, "run_times": {"this_property": ["Our DFT code, r²SCAN+rVV10 single point, 215 runs: from 3 s (12 atoms, 64 k-points) to 95 s (96 atoms, 8 k-points) on 16 vCPUs, summing to 67 min.", "Our DFT code, r²SCAN+rVV10 single point (12 atoms, 64 k-points): 48 s on 4 vCPUs (Intel Xeon).", "Our DFT code, r²SCAN DFPT permittivity and Born charges with their ground state (12 atoms, 60 k-points, further k-points of its own for the field's response): 19 s on 16 vCPUs (Intel Xeon).", "phonopy, phonon spectrum and thermal properties from given force constants (12 atoms): 10 s on 4 vCPUs (Intel Xeon).", "phonopy, phonon density of states from given force constants (12 atoms): 4 s on 4 vCPUs (Intel Xeon).", "phonopy, phonon dispersion from given force constants (12 atoms): 1 s on 4 vCPUs (Intel Xeon).", "Together these used 18 vCPU-hours."]}}